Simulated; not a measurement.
{"material": "amorphous SiO₂/largely crystalline HfO₂ with an oxide layer of 75% Yb and 25% Mg", "family": "dipole layers between amorphous silica and largely crystalline hafnia", "design": {"dopant": "Mg", "codopant": "Yb", "share": 75}, "added_cations_1e14_per_cm2": {"Mg": 1.81, "Yb": 5.44}, "method": "Learned potentials made this structure. NEP89 quenched the two films, and PET-MAD relaxed them, and then, with every mass set to 25 u, melted the middle of the stack at 5000 K, held it at 3200 K for 4.5 ps, cooled it to 1400 K in 9 ps and then to 100 K, and relaxed it. r²SCAN in VASP at 420 eV (PAW, Γ point, dipole correction) then relaxed it for up to 12 steps, towards 0.12 eV/Å. Atoms tagged 0 stayed where the potentials put them, and those tagged 2 moved as one body. A threshold shift is the vacuum step of a blank, which is the same stack with a layer of HfO₂, less this stack's. The learned potential is poor for open 4f shells, so it melted Lu in place of Yb, and only the DFT relaxation tells the two apart. There Yb is trivalent, with its 4f electrons held in the core, so their levels are left out of the gap. Our DFT code has no PAW file of Eu, Gd or Yb with 4f in the core, so VASP calculated these cells. The undoped ones are our DFT code's.", "check_against_measurements": "This method missed its check: for six elements, differences between mean shifts were 0.32 V off, where 0.25 was allowed and predicting no change gives 0.44. That supports a large change's direction, and not its size. The other quantities are unchecked. No measured shift was compared for Yb.", "limits": "There is no silicon channel, gate metal or fixed charge, and the layer was put at the interface by hand. The potentials have no explicit long-range electrostatics. PET-MAD's energies favour large dipoles more than r²SCAN's do, so it probably exaggerates differences between layers. The slab's free faces can set its gap. The melt's height is fixed by an assumed volume for each oxide, which the added thickness mostly repeats.", "note": "This is one small glass. Its step scatters from glass to glass by 0.6 to 1.2 V, depending on the layer, so only the mean of many is a prediction. A state's shares are of its weight inside VASP's PAW spheres, and another division would give other shares.", "zero_of_the_shifts": "The blank only adds HfO₂ to HfO₂, which should shift nothing, yet its vacuum step lies 0.26 ± 0.05 V from that of the stack with no layer, for an unknown cause. So the zero of these shifts is unsure by about that much, and those from the blank were mostly more negative than the measured ones.", "threshold_shift_of_all_cells_V": {"mean": -0.277, "standard_error": 0.067, "cells": 126, "mean_from_the_stack_with_no_layer": -0.003}, "r2SCAN": {"vacuum_step_hafnia_less_silica_eV": -2.38, "slab_gap_eV": 3.555, "highest_filled_state_shares": {"O": 0.93, "Si": 0.0, "Hf": 0.01, "Yb": 0.05, "Mg": 0.0}, "lowest_empty_state_shares": {"O": 0.15, "Si": 0.0, "Hf": 0.85, "Yb": 0.0, "Mg": 0.0}, "threshold_shift_V": 0.589, "largest_force_left_eV_per_angstrom": 0.242, "dopants": {"Mg": {"effective_coordination_number": 3.75, "oxygen_bond_angstrom": 1.963, "share_of_its_oxygens_on_Si": 0.57, "share_of_its_oxygens_on_Hf": 0.43}, "Yb": {"effective_coordination_number": 5.18, "oxygen_bond_angstrom": 2.202, "share_of_its_oxygens_on_Si": 0.88, "share_of_its_oxygens_on_Hf": 0.2}}, "Si_O_Si_bridges": 36, "oxygens_on_one_Si": 24, "O_O_bonds": 0}, "structure_from_the_learned_potentials": {"cell_angstrom": [10.5, 10.5, 29.0], "elements": "O O Si O Si O Si O O O O Si O Si O O Si O O O O O O Si O O O O Si O O O Si Si Si O O Si O O Si O Si O O Si Si O O Si O Si Si O Si Si O O O O O O O O O O O Si O O Si Si Hf O O Hf O Hf Hf O O O O O O Hf O Hf O O O O O Hf Hf O Hf Hf O O Hf Hf O O Hf Hf Hf O O Hf O Hf O O O O O O Hf Hf O O O Hf O Hf O O O O O O O O O O O O Hf O O O Hf Hf O O Yb Yb O O O Yb Mg Yb O Yb O O Yb O O O Mg", "tags": "1110001100010010101011111100111101111010010011000101000010111001101101012222221122122222112122221221112112112121112222121212112111211111211211211111111111111111111", "positions_angstrom": [[6.837, 2.774, 10.524], [2.905, 5.724, 10.019], [2.075, 6.76, 10.953], [10.055, 2.446, 9.053], [4.059, 4.326, 6.103], [10.076, 6.903, 7.895], [2.72, 4.044, 16.298], [6.704, 0.104, 10.667], [9.13, 8.247, 6.016], [6.52, 6.773, 7.858], [8.006, 0.011, 5.948], [4.487, 8.568, 10.822], [5.602, 4.932, 6.037], [1.937, 6.441, 5.795], [1.15, 7.549, 9.848], [5.473, 0.71, 6.686], [8.462, 6.867, 14.695], [7.048, 4.171, 8.09], [7.036, 5.417, 10.618], [9.766, 10.467, 7.801], [9.183, 0.268, 10.234], [5.493, 7.712, 9.859], [3.961, 9.724, 9.793], [3.36, 0.726, 9.55], [4.86, 4.183, 9.692], [9.798, 7.86, 14.899], [3.003, 5.303, 5.257], [2.064, 6.485, 7.42], [8.089, 9.772, 10.841], [5.55, 1.308, 12.572], [2.089, 3.4, 9.423], [7.159, 7.775, 14.297], [3.913, 1.186, 6.53], [7.504, 1.317, 15.324], [6.493, 4.187, 9.718], [2.517, 1.897, 12.88], [1.321, 6.183, 12.229], [9.46, 9.825, 6.311], [8.674, 6.032, 13.266], [7.665, 1.368, 8.143], [1.809, 9.397, 6.053], [7.964, 8.257, 10.052], [6.841, 5.403, 7.035], [6.835, 9.361, 8.062], [8.265, 9.17, 12.325], [0.527, 3.378, 9.951], [6.793, 7.977, 8.917], [0.389, 10.054, 5.527], [3.007, 0.001, 5.82], [3.238, 9.054, 15.755], [3.948, 2.685, 5.811], [3.346, 4.437, 9.182], [1.074, 7.456, 8.256], [0.328, 6.162, 5.49], [9.141, 1.09, 8.817], [9.542, 6.713, 6.368], [2.876, 0.875, 18.123], [3.537, 4.511, 7.584], [5.478, 8.667, 12.126], [2.97, 7.608, 15.117], [10.361, 4.764, 10.299], [3.166, 1.264, 7.975], [1.465, 8.93, 7.616], [0.529, 2.654, 11.443], [3.208, 7.824, 11.422], [2.218, 7.992, 5.291], [2.001, 0.753, 10.457], [5.918, 1.514, 11.009], [8.254, 5.712, 6.255], [4.54, 1.633, 10.169], [6.946, 0.243, 7.192], [1.405, 1.321, 11.876], [9.837, 8.885, 23.305], [2.833, 2.388, 21.737], [8.082, 4.792, 23.732], [8.086, 0.978, 22.217], [9.831, 2.39, 21.734], [4.584, 0.978, 22.22], [4.706, 5.251, 18.178], [8.08, 1.348, 20.06], [2.833, 7.636, 21.72], [1.085, 10.03, 23.737], [9.84, 1.526, 18.078], [8.088, 10.034, 23.738], [9.835, 5.109, 21.918], [6.336, 8.887, 23.309], [6.334, 10.363, 21.928], [1.086, 6.224, 22.2], [2.716, 2.777, 15.354], [8.176, 6.822, 19.782], [4.582, 10.034, 23.743], [1.092, 6.493, 20.11], [9.84, 7.636, 21.718], [2.835, 3.641, 23.318], [6.334, 3.645, 23.313], [8.083, 2.348, 23.689], [2.765, 2.387, 19.594], [9.833, 3.642, 23.316], [9.836, 10.363, 21.922], [6.46, 4.151, 18.002], [4.797, 0.001, 18.359], [8.03, 5.365, 18.136], [4.586, 2.346, 23.694], [10.355, 6.793, 17.892], [6.215, 7.791, 19.625], [1.085, 0.977, 22.216], [9.8, 2.756, 19.649], [1.363, 9.008, 19.347], [1.085, 7.588, 23.676], [10.105, 7.906, 19.525], [1.085, 4.786, 23.734], [1.08, 5.154, 18.422], [8.096, 3.957, 19.809], [6.251, 6.625, 18.009], [6.335, 5.11, 21.912], [8.088, 7.594, 23.671], [6.33, 2.389, 21.733], [2.837, 5.106, 21.92], [2.856, 7.741, 19.654], [8.086, 6.227, 22.198], [4.158, 4.757, 16.337], [4.586, 4.79, 23.734], [9.606, 9.476, 18.41], [2.834, 8.885, 23.308], [4.44, 8.982, 19.673], [8.13, 0.347, 18.173], [1.08, 2.343, 23.69], [4.399, 9.233, 16.891], [8.129, 0.039, 16.212], [4.567, 1.259, 20.093], [6.337, 7.639, 21.719], [1.792, 9.112, 16.675], [1.06, 3.796, 19.914], [4.491, 3.745, 19.556], [0.469, 0.656, 15.838], [1.057, 1.246, 20.017], [4.588, 7.593, 23.671], [6.749, 9.469, 18.764], [6.337, 2.77, 19.597], [2.835, 10.361, 21.924], [10.461, 3.594, 14.191], [2.458, 3.595, 17.885], [4.585, 6.225, 22.199], [0.922, 0.144, 17.801], [9.778, 4.22, 17.916], [4.628, 6.454, 20.07], [1.106, 7.186, 15.896], [4.124, 1.595, 14.192], [3.486, 10.2, 14.65], [8.429, 5.799, 15.987], [0.492, 0.422, 12.869], [9.802, 10.068, 14.376], [1.091, 2.045, 14.471], [10.313, 4.778, 12.449], [5.926, 0.937, 15.196], [7.193, 7.057, 11.959], [7.926, 2.719, 15.879], [6.272, 1.411, 18.092], [6.425, 9.842, 13.621], [2.83, 6.372, 18.18], [1.426, 5.072, 16.241], [8.105, 0.779, 13.885], [9.368, 3.935, 15.715]]}, "structure_after_r2SCAN": {"cell_angstrom": [10.5, 10.5, 29.0], "elements": "O O Si O Si O Si O O O O Si O Si O O Si O O O O O O Si O O O O Si O O O Si Si Si O O Si O O Si O Si O O Si Si O O Si O Si Si O Si Si O O O O O O O O O O O Si O O Si Si Hf O O Hf O Hf Hf O O O O O O Hf O Hf O O O O O Hf Hf O Hf Hf O O Hf Hf O O Hf Hf Hf O O Hf O Hf O O O O O O Hf Hf O O O Hf O Hf O O O O O O O O O O O O Hf O O O Hf Hf O O Yb Yb O O O Yb Mg Yb O Yb O O Yb O O O Mg", "tags": "1110001100010010101011111100111101111010010011000101000010111001101101012222221122122222112122221221112112112121112222121212112111211111211211211111111111111111111", "positions_angstrom": [[6.898, 2.819, 10.477], [2.908, 5.722, 10.067], [2.096, 6.804, 10.958], [10.055, 2.446, 9.053], [4.059, 4.326, 6.103], [10.076, 6.903, 7.895], [3.044, 4.445, 15.986], [6.72, 0.135, 10.598], [9.13, 8.247, 6.016], [6.52, 6.773, 7.858], [8.006, 0.011, 5.948], [4.508, 8.602, 10.817], [5.602, 4.932, 6.037], [1.937, 6.441, 5.795], [1.174, 7.567, 9.848], [5.473, 0.71, 6.686], [8.579, 7.116, 14.556], [7.048, 4.171, 8.09], [7.073, 5.46, 10.611], [9.766, 10.467, 7.801], [9.208, 0.281, 10.229], [5.501, 7.706, 9.874], [4.0, 9.746, 9.786], [3.4, 0.742, 9.516], [4.884, 4.233, 9.701], [9.904, 8.114, 14.669], [3.003, 5.303, 5.257], [2.064, 6.485, 7.42], [8.097, 9.811, 10.833], [5.609, 1.42, 12.478], [2.125, 3.401, 9.406], [7.21, 7.956, 14.305], [3.913, 1.186, 6.53], [7.604, 1.566, 15.117], [6.517, 4.233, 9.704], [2.488, 1.831, 12.846], [1.329, 6.298, 12.274], [9.46, 9.825, 6.311], [8.71, 6.239, 13.154], [7.665, 1.368, 8.143], [1.809, 9.397, 6.053], [7.954, 8.281, 10.067], [6.841, 5.403, 7.035], [6.835, 9.361, 8.062], [8.262, 9.264, 12.331], [0.56, 3.388, 9.903], [6.793, 7.977, 8.917], [0.389, 10.054, 5.527], [3.007, 0.001, 5.82], [3.619, 9.227, 15.506], [3.948, 2.685, 5.811], [3.364, 4.459, 9.185], [1.074, 7.456, 8.256], [0.328, 6.162, 5.49], [9.141, 1.09, 8.817], [9.542, 6.713, 6.368], [3.23, 1.287, 17.756], [3.537, 4.511, 7.584], [5.522, 8.74, 12.098], [3.348, 7.774, 14.901], [10.438, 4.811, 10.202], [3.166, 1.264, 7.975], [1.465, 8.93, 7.616], [0.563, 2.698, 11.417], [3.235, 7.859, 11.43], [2.218, 7.992, 5.291], [2.034, 0.791, 10.378], [5.973, 1.558, 10.916], [8.254, 5.712, 6.255], [4.592, 1.666, 10.088], [6.946, 0.243, 7.192], [1.398, 1.309, 11.778], [10.222, 9.42, 22.935], [3.218, 2.922, 21.366], [8.467, 5.326, 23.361], [8.47, 1.512, 21.846], [10.216, 2.924, 21.363], [4.969, 1.512, 21.849], [5.093, 5.724, 17.827], [8.481, 1.837, 19.704], [3.218, 8.17, 21.35], [1.47, 10.564, 23.367], [10.268, 1.981, 17.738], [8.473, 10.568, 23.367], [10.22, 5.643, 21.547], [6.72, 9.421, 22.939], [6.718, 10.897, 21.557], [1.472, 6.758, 21.829], [2.924, 3.174, 15.052], [8.558, 7.329, 19.478], [4.966, 10.568, 23.372], [1.477, 6.999, 19.754], [10.225, 8.171, 21.347], [3.22, 4.176, 22.948], [6.719, 4.179, 22.943], [8.468, 2.882, 23.318], [3.122, 2.833, 19.227], [10.218, 4.177, 22.945], [10.221, 10.897, 21.551], [6.831, 4.622, 17.697], [5.165, 0.464, 17.994], [8.384, 5.84, 17.916], [4.971, 2.88, 23.323], [10.718, 7.242, 17.536], [6.585, 8.314, 19.27], [1.47, 1.511, 21.845], [10.19, 3.228, 19.3], [1.75, 9.454, 18.92], [1.47, 8.122, 23.305], [10.49, 8.379, 19.145], [1.47, 5.32, 23.363], [1.454, 5.619, 18.096], [8.462, 4.427, 19.508], [6.64, 7.096, 17.704], [6.72, 5.644, 21.541], [8.473, 8.128, 23.3], [6.715, 2.923, 21.362], [3.222, 5.641, 21.549], [3.257, 8.215, 19.276], [8.47, 6.761, 21.827], [4.512, 5.093, 16.043], [4.971, 5.325, 23.363], [9.956, 9.959, 18.081], [3.22, 9.419, 22.937], [4.821, 9.487, 19.362], [8.512, 0.87, 17.796], [1.466, 2.877, 23.32], [4.682, 9.475, 16.728], [8.25, 0.224, 15.929], [4.929, 1.74, 19.725], [6.722, 8.174, 21.348], [2.116, 9.45, 16.238], [1.431, 4.288, 19.595], [4.828, 4.219, 19.173], [0.648, 0.903, 15.518], [1.441, 1.74, 19.708], [4.973, 8.127, 23.3], [7.137, 9.987, 18.458], [6.683, 3.253, 19.247], [3.22, 10.895, 21.554], [10.562, 3.868, 14.098], [2.739, 3.99, 17.556], [4.97, 6.76, 21.828], [1.266, 0.502, 17.401], [10.137, 4.665, 17.65], [5.01, 6.958, 19.718], [1.371, 7.502, 15.422], [4.244, 1.808, 14.012], [4.113, 10.235, 14.327], [8.663, 6.058, 15.83], [0.457, 0.304, 12.577], [9.753, 10.264, 14.121], [1.231, 2.39, 14.34], [10.266, 4.906, 12.316], [6.002, 1.314, 15.187], [7.15, 7.141, 11.908], [8.237, 2.837, 15.807], [6.635, 1.877, 17.803], [6.344, 9.934, 13.65], [3.222, 6.777, 17.873], [1.775, 5.497, 15.938], [8.062, 1.035, 13.646], [9.554, 4.186, 15.654]]}, "run_times": ["melt and quench of 2 cells with the learned potential PET-MAD, 64 runs (163 atoms): 2,110 to 5,695 s each on 4 vCPUs (AMD EPYC, Intel Xeon).", "r²SCAN relaxation in VASP, 128 runs (163 atoms): 940 to 15,876 s each on 16 vCPUs (AMD EPYC, Intel Xeon).", "HSE06 single point in VASP, 4 runs (163 atoms): 1,570 to 2,206 s each on 16 vCPUs (AMD EPYC)."]}